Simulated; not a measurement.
{"conductor": "NiAl (CsCl type)", "grain_boundary": "asymmetric 52.2° boundary (3 -4 0)/(2 -11 10) (Σ75)", "guest": "C", "series": ["One C atom in each repeat of the asymmetric 52.2° boundary (3 -4 0)/(2 -11 10) (Σ75) of NiAl (CsCl type)"], "method_of_the_energies": "Plane-wave PAW DFT in our DFT code, at 0 K, without vibrations or spin–orbit coupling. The periodic cell has 312 atoms, and two boundaries about 15 Å apart, which an inversion makes alike. r²SCAN relaxed its atoms (to 0.015 eV/Å, on a coarser mesh, and without the program's test for saddles) and its third vector. The energies are single points on a mesh of 18 k-points in the whole zone, in a single layer along the normal, with a Gaussian smearing of 0.15 eV extrapolated to none, and with the search for lower electronic states on. Those in PBEsol and RPBE are on r²SCAN's structures, scaled evenly to each method's own bulk volume. The plane waves fade out smoothly around 540 eV in r²SCAN, 510 eV in PBEsol and 510 eV in RPBE. The segregation energy is the cost of moving the guest to the boundary from the perfect crystal, so a negative one favours the boundary. In the perfect crystal the guest is taken as an added atom, and has the lowest of 3 forms that r²SCAN relaxed, in holes that a learned potential proposed. That cell is fixed, and has 144 sites and 84 k-points. Any of the host's formula units that are gained or lost count at the bulk's energy. The clean boundary has the same cutoffs and k-points.", "method_of_the_resistance": "Landauer transmission at zero bias between two semi-infinite perfect crystals, from plane-wave PAW DFT in our DFT code, in r²SCAN, PBEsol and LAK (the meta-GGA of Lebeda, Aschebrock and Kümmel), all on one structure. The junction's potential comes from a slab of 471 atoms, with about 15 Å or more of each crystal, k-points that span 38 Å or more, a Gaussian smearing of 0.1 eV and no search for lower electronic states. Each crystal's potential comes from a bulk run of its own. The plane waves fade out smoothly around 540 eV in r²SCAN, 510 eV in PBEsol and 570 eV in LAK. The conductance per area, G, is averaged over the electrons' energies at 300 K, with the atoms at rest, and is summed over 50 inequivalent k-points in r²SCAN, on a fixed mesh of 12×8. With G₁ and G₂ the perfect crystals' ballistic conductances, the specific resistance is 1/G − (1/G₁ + 1/G₂)/2, a formula that takes the arriving electrons' directions to be randomised. 1 fΩ m² is 10⁻¹⁵ Ω m². The junction is one boundary of the periodic cell, cut midway to the next on each side, and not relaxed again. The program's second, refined self-consistent run was left out.", "structure_found_by": "The clean boundary is the lowest that r²SCAN relaxed after a search on learned potentials. The learned potential PET-MAD relaxed one C atom in each of 209 of the boundary's holes, which gave 108 unlike sites that lie within 4 Å of its plane and beside a disturbed atom. This series takes that potential's three lowest, and others spread evenly over its ranks. This one was number 35 from the lowest, and r²SCAN relaxed it, with no annealing. The guests repeat with the cell.", "tests": "For three lone O and C atoms at such boundaries in Ru and Cu, finer meshes at the boundary changed the segregation energy by at most 0.025 eV (2.5%). A finer sum over k-points, with 15 Å of each crystal in place of 11, changed the added resistance by at most 3% of itself. Thicker grains weren't tested with a guest. Without one, grains about 1.7 times as thick changed the resistance by 7% in MoSi2, by 4% in Cu and by under 2% in seven other conductors. On 15 ordered grain boundaries in 11 conductors, 25 Å of each crystal in the slab changed the resistance by at most 0.5%. As a second code, SIESTA with TBtrans repeated 21 of our smaller general boundaries and faults in PBEsol, on the same structures and by the same formula. Of those, 9 had guests, and all were drawn at random. Our DFT code's whole resistance differed from SIESTA's by a median 0.9%, and by at most 19%.", "lab_check": "We found no usable measurement of what a known amount of an impurity adds to a boundary's resistance. On elemental metals' clean boundaries this method missed its lab check, as in earlier studies, since real polycrystals resisted up to several times as much. These energies haven't been compared with measurements.", "geometry": {"chosen": "At random, from the boundaries with unlike planes on the two sides that fit a small periodic cell, are turned by over 15° and lie over 10° from a symmetric one, leaving out those near Σ3 to Σ11. It stands for a general boundary, but isn't a draw from a real film's.", "lower grain": {"plane": "(3 -4 0)", "along_x": "[0 0 -1]"}, "upper grain": {"plane": "(2 -11 10)", "along_x": "[-1 -2 -2]"}, "disorientation_deg": 52.2, "that_smallest_equivalent_rotation's_axis_from_the_boundary's_normal_deg": 90, "sigma": 75, "largest_strain_of_either_grain_in_the_plane_percent": 0.0, "r²SCAN_lattice_constants_A": [2.864, 2.864, 2.864]}, "doubts": ["Some of these results are doubtful; see the notes after them."], "guests_per_nm2": 0.81, "segregation_energy_eV": {"r²SCAN": -1.22, "PBEsol": -1.2, "RPBE": -1.03}, "resistance": {"r²SCAN": {"specific_resistance_fOhm_m2": 0.815, "conductance_per_fOhm_m2": 0.5601, "perfect_crystal's_ballistic_conductance_per_fOhm_m2": {"lower grain": 1.03, "upper grain": 1.04}, "percent_of_channels_reflected": {"lower grain": 45.4, "upper grain": 45.9}, "percent_that_must_reflect_for_want_of_a_channel_at_the_same_wavevector_of_this_cell": {"lower grain": 4.0, "upper grain": 4.0}, "change_in_the_resistance_on_every_other_k_point_percent": 0.8}, "PBEsol": {"specific_resistance_fOhm_m2": 0.78, "conductance_per_fOhm_m2": 0.5725, "perfect_crystal's_ballistic_conductance_per_fOhm_m2": {"lower grain": 1.03, "upper grain": 1.04}, "percent_of_channels_reflected": {"lower grain": 44.4, "upper grain": 44.8}, "percent_that_must_reflect_for_want_of_a_channel_at_the_same_wavevector_of_this_cell": {"lower grain": 3.0, "upper grain": 4.0}, "change_in_the_resistance_on_every_other_k_point_percent": 0.8}, "LAK": {"specific_resistance_fOhm_m2": 0.87, "conductance_per_fOhm_m2": 0.543, "perfect_crystal's_ballistic_conductance_per_fOhm_m2": {"lower grain": 1.02, "upper grain": 1.04}, "percent_of_channels_reflected": {"lower grain": 47.0, "upper grain": 47.6}, "percent_that_must_reflect_for_want_of_a_channel_at_the_same_wavevector_of_this_cell": {"lower grain": 4.0, "upper grain": 5.0}, "change_in_the_resistance_on_every_other_k_point_percent": 1.1}}, "its_range_across_methods_as_percent_of_their_mean": 11.0, "resistivity_that_one_such_boundary_across_a_line_every_10_nm_would_add_uOhm_cm": {"r²SCAN": 8.15, "PBEsol": 7.8, "LAK": 8.7}, "the_clean_boundary": {"r²SCAN_energy_J_m2": 1.31, "specific_resistance_fOhm_m2": {"r²SCAN": 0.723, "PBEsol": 0.689, "LAK": 0.778}}, "added_resistance": {"fOhm_m2": {"r²SCAN": 0.092, "PBEsol": 0.091, "LAK": 0.092}, "as_percent_of_the_clean": {"r²SCAN": 12.8, "PBEsol": 13.2, "LAK": 11.9}, "agreement": "Every method has the resistance rise.", "fOhm_m2_on_every_other_k_point": {"r²SCAN": 0.096, "PBEsol": 0.095, "LAK": 0.096}}, "the_boundary": {"about": "In r²SCAN, against the perfect crystal with as many atoms. An atom is disturbed if its dozen or so nearest neighbours lie, as a root mean square, over 0.25 Å from their places on either side, where one of the wrong element counts as missing. Those counts, the distances and the holes are of the host's atoms alone. A guest's neighbours reach to 1.25 times its shortest bond to another element, allowing for the atoms' sizes.", "guests": [{"height_over_the_boundary's_plane_A": -1.7, "neighbours_A": [["Ni", 1.89], ["Ni", 1.91], ["Ni", 1.93], ["Ni", 1.95], ["Al", 2.02], ["Al", 2.03]], "Voronoi_volume_A3": 7.7}], "the_guest_in_the_bulk": {"sort": "an added atom", "neighbours_A": [["Ni", 1.79], ["Ni", 1.79], ["Al", 2.04], ["Al", 2.04], ["Al", 2.04], ["Al", 2.04]], "Voronoi_volume_A3": 7.5}, "farthest_that_a_host_atom_moved_A": 0.82, "with_the_guests": {"repeat's_area_A2": 123.0, "excess_volume_A3_per_A2": 0.33, "disturbed_atoms_per_nm2": 48.8, "thickness_of_their_layer_A": 6.8, "change_in_pairs_within_2.67_A_per_nm2": {"Al–Al": 6.5, "Al–Ni": -37.4, "Ni–Ni": 21.1}, "shortest_distances_A": {"Al–Al": {"here": 2.56, "in_the_bulk": 2.86}, "Al–Ni": {"here": 2.28, "in_the_bulk": 2.48}, "Ni–Ni": {"here": 2.37, "in_the_bulk": 2.86}}, "roomiest_hole's_distance_to_its_atoms_A": {"here": 2.08, "in_the_bulk": 1.6}}, "clean": {"repeat's_area_A2": 123.0, "excess_volume_A3_per_A2": 0.29, "disturbed_atoms_per_nm2": 44.7, "thickness_of_their_layer_A": 6.8, "change_in_pairs_within_2.67_A_per_nm2": {"Al–Al": 7.3, "Al–Ni": -33.3, "Ni–Ni": 17.1}, "shortest_distances_A": {"Al–Al": {"here": 2.61, "in_the_bulk": 2.86}, "Al–Ni": {"here": 2.27, "in_the_bulk": 2.48}, "Ni–Ni": {"here": 2.38, "in_the_bulk": 2.86}}, "roomiest_hole's_distance_to_its_atoms_A": {"here": 2.08, "in_the_bulk": 1.6}}}, "structure": {"repeat_in_the_plane_A": [[8.5913, 0.0, 0.0], [-2.8638, 14.3188, 0.0]], "lower_crystal": {"fills_the_heights_below_A": -0.143, "vectors_A": [[-2.8638, 0.0, 0.0], [0.0, -14.3188, 0.0], [0.0, -4.0093, 0.5728]], "atoms_A": [["Ni", 4.296, 12.314, 0.286], ["Al", 2.864, 14.319, 0.0]]}, "atoms_between_A": [["Al", 5.738, -0.002, -0.008], ["Al", 0.0, 0.0, 0.0], ["Al", 2.853, 0.002, 0.008], ["Ni", -1.435, 12.302, 0.112], ["Ni", 1.436, 12.309, 0.117], ["Ni", 4.308, 12.303, 0.13], ["Al", -0.01, 10.298, 0.423], ["Al", 5.725, 10.293, 0.424], ["Al", 2.888, 10.294, 0.441], ["Ni", 1.413, 8.297, 0.838], ["Ni", -1.428, 8.275, 0.84], ["Ni", 4.304, 8.298, 0.855], ["Al", 2.841, 6.307, 1.162], ["Al", -0.004, 6.288, 1.168], ["Al", 5.728, 6.309, 1.183], ["Ni", 4.265, 4.342, 1.519], ["Ni", 7.159, 4.307, 1.56], ["Ni", 1.444, 4.293, 1.626], ["Al", 5.722, 2.312, 1.881], ["Al", -0.017, 2.308, 1.884], ["Al", 2.898, 2.325, 1.906], ["Ni", 7.184, 0.257, 2.012], ["Ni", 4.289, 0.273, 2.014], ["Ni", 1.454, 0.332, 2.075], ["Al", 2.873, 12.559, 2.123], ["Al", -0.018, 12.597, 2.15], ["Al", 5.783, 12.588, 2.159], ["Ni", 1.391, 10.605, 2.38], ["Ni", -1.423, 10.572, 2.397], ["Ni", 4.351, 10.571, 2.434], ["Al", 2.821, 8.608, 2.801], ["Al", -0.024, 8.593, 2.841], ["Al", 5.761, 8.582, 2.843], ["Ni", 4.237, 6.634, 3.152], ["Ni", 1.388, 6.624, 3.161], ["Ni", 7.186, 6.574, 3.206], ["Al", 5.646, 4.639, 3.47], ["Al", 0.019, 4.581, 3.588], ["Al", 2.833, 4.566, 3.647], ["Ni", 1.409, 2.544, 3.906], ["Al", 5.758, 0.449, 3.95], ["Ni", 7.134, 2.611, 4.038], ["Al", -0.014, 0.559, 4.068], ["Ni", 4.338, 12.794, 4.083], ["Al", 2.931, 0.631, 4.101], ["Ni", 1.425, 12.863, 4.113], ["Ni", 4.469, 2.62, 4.2], ["Ni", -1.361, 12.946, 4.224], ["Al", 2.832, 10.833, 4.314], ["Al", 0.008, 10.883, 4.392], ["Al", 5.837, 10.856, 4.426], ["Ni", 4.269, 8.89, 4.771], ["Ni", 1.324, 8.85, 4.878], ["Ni", -1.344, 8.89, 4.963], ["Al", 2.798, 6.951, 5.098], ["Al", 5.686, 6.977, 5.134], ["Al", -0.04, 6.796, 5.284], ["C", 5.898, 1.932, 5.328], ["Ni", 6.977, 4.928, 5.349], ["Ni", 4.267, 4.955, 5.548], ["Al", 0.206, 3.081, 6.038], ["Ni", 1.351, 0.861, 6.043], ["Al", 2.923, 2.765, 6.059], ["Al", 2.949, 13.097, 6.08], ["Al", 5.685, 13.093, 6.148], ["Ni", 4.258, 11.077, 6.16], ["Ni", 1.515, 11.113, 6.227], ["Al", 0.171, 13.281, 6.235], ["Ni", 7.237, 0.935, 6.3], ["Ni", 4.595, 1.009, 6.332], ["Ni", -1.264, 11.288, 6.362], ["Al", 5.593, 9.088, 6.829], ["Al", 2.816, 9.162, 6.831], ["Al", 6.148, 3.226, 6.858], ["Al", 2.103, 5.169, 6.909], ["Ni", 3.78, 6.982, 7.233], ["Ni", 1.202, 7.421, 7.257], ["Ni", -0.259, 5.212, 7.267], ["Ni", -1.277, 7.576, 7.348], ["Al", 5.754, 5.726, 7.367], ["Al", 0.014, 9.638, 7.473], ["Ni", 5.638, 10.992, 8.158], ["Al", 3.192, 11.433, 8.192], ["Ni", 2.808, 0.505, 8.244], ["Ni", 0.793, 12.061, 8.287], ["Al", 0.383, 1.068, 8.318], ["Al", -1.463, 12.802, 8.33], ["Ni", 4.605, 13.422, 8.331], ["Ni", 1.934, 3.149, 8.343], ["Al", 2.265, 14.103, 8.434], ["Al", 4.275, 2.402, 8.687], ["Ni", 6.647, 1.702, 8.769], ["Al", -0.384, 3.62, 8.967], ["Al", 3.591, 5.066, 9.084], ["Ni", 5.874, 4.211, 9.164], ["Ni", 1.205, 5.676, 9.206], ["Al", 2.613, 7.723, 9.305], ["Al", -1.169, 6.268, 9.346], ["Ni", 5.1, 7.033, 9.369], ["Al", 6.4, 9.067, 9.503], ["Ni", 0.17, 8.294, 9.536], ["Ni", 3.963, 9.741, 9.77], ["Al", 1.467, 10.355, 9.879], ["Ni", -0.939, 11.092, 9.999], ["Al", 5.222, 11.86, 10.223], ["Ni", 2.778, 12.486, 10.268], ["Al", 0.424, 13.183, 10.311], ["Ni", -1.945, 13.895, 10.377], ["Al", 2.407, 1.505, 10.509], ["Al", 7.138, 0.123, 10.539], ["Ni", 4.754, 0.827, 10.598], ["Ni", 0.07, 2.074, 10.742], ["Al", 1.563, 4.073, 10.943], ["Ni", 3.939, 3.433, 10.95], ["Al", 6.288, 2.711, 10.957], ["Ni", -0.825, 4.681, 11.154], ["Al", 5.389, 5.431, 11.23], ["Ni", 2.984, 6.076, 11.233], ["Al", 0.625, 6.731, 11.367], ["Ni", 6.82, 7.445, 11.414], ["Al", 4.435, 8.091, 11.522], ["Ni", 2.052, 8.73, 11.565], ["Al", -0.369, 9.433, 11.714], ["Ni", 5.833, 10.12, 11.825], ["Al", 3.394, 10.781, 11.978], ["Ni", 0.983, 11.491, 12.056], ["Al", -1.407, 12.177, 12.171], ["Ni", 4.769, 12.827, 12.369], ["Al", 2.393, 13.494, 12.435], ["Ni", 0.02, 14.205, 12.452], ["Al", 0.511, 0.497, 12.599], ["Ni", 1.988, 2.487, 12.766], ["Ni", 6.723, 1.132, 12.769], ["Al", 4.354, 1.835, 12.796], ["Al", -0.393, 3.115, 12.964], ["Ni", 5.825, 3.822, 13.097], ["Al", 3.43, 4.49, 13.108], ["Ni", 1.029, 5.111, 13.175], ["Al", 7.257, 5.826, 13.288], ["Ni", 4.87, 6.49, 13.382], ["Al", 2.49, 7.14, 13.439], ["Ni", 0.097, 7.824, 13.51], ["Al", 6.303, 8.498, 13.637], ["Ni", 3.914, 9.146, 13.751], ["Al", 1.524, 9.825, 13.819], ["Ni", -0.869, 10.525, 13.909], ["Al", 5.32, 11.164, 14.08], ["Ni", 2.916, 11.835, 14.212], ["Al", 0.529, 12.538, 14.276], ["Ni", -1.861, 13.19, 14.395], ["Al", 4.342, 13.838, 14.554], ["Ni", 4.826, 0.22, 14.623], ["Al", 2.441, 0.882, 14.674], ["Ni", 0.051, 1.52, 14.787], ["Al", 6.266, 2.207, 14.915], ["Ni", 3.894, 2.888, 14.962], ["Al", 1.51, 3.515, 15.005], ["Ni", 7.714, 4.205, 15.124]], "upper_crystal": {"fills_the_heights_above_A": 15.172, "vectors_A": [[-8.5913, 0.0, 0.0], [2.8638, -14.3188, 0.0], [3.8184, 1.3364, 0.1909]], "atoms_A": [["Ni", -0.878, 4.205, 15.124], ["Al", -3.264, 4.873, 15.22]]}}, "notes_on_the_results": {"doubts": ["Atoms in the middle between the two boundaries lie up to 0.2 Å from the crystal's sites, so the junction is strained where it meets the perfect crystals, and a longer cell may give other values.", "In r²SCAN, PBEsol and LAK: a crystal's potential in the slab strays from its bulk's by over 0.15 eV somewhere, so the slab may be too short."]}, "run_times": ["relaxations of the guest in the boundary's holes, on the learned potential PET-MAD (312 atoms): 1,334 s on 32 vCPUs (AMD EPYC).", "r²SCAN relaxation of the boundary with its guest, in our DFT code (312 atoms): 322 s on 16 vCPUs (AMD EPYC).", "r²SCAN single points of the grains' perfect crystals, in our DFT code, 2 runs (2 atoms): 10 to 21 s each on one H200.", "r²SCAN relaxation of the clean boundary, in our DFT code (310 atoms): 15 s on one H200.", "relaxations of the guest in the perfect crystal's holes, on the learned potential PET-MAD (145 atoms): 88 s on 32 vCPUs (Intel Xeon).", "r²SCAN relaxation of the guest in the perfect crystal, in our DFT code, 3 runs (145 atoms): 11 to 16 s each on one H200.", "r²SCAN single point of the perfect supercell, in our DFT code, 2 runs (144 atoms): 7 to 56 s each on one H200.", "r²SCAN single point of the guest in the perfect crystal, in our DFT code (145 atoms): 69 s on one H200.", "PBEsol relaxation of the bulk, in our DFT code (2 atoms): 6 s on 16 vCPUs (AMD EPYC).", "PBEsol single point of the guest in the perfect crystal, in our DFT code (145 atoms): 37 s on one H200.", "PBEsol single point of the perfect supercell, in our DFT code (144 atoms): 54 s on one H200.", "RPBE relaxation of the bulk, in our DFT code (2 atoms): 6 s on 16 vCPUs (AMD EPYC).", "RPBE single point of the guest in the perfect crystal, in our DFT code (145 atoms): 38 s on one H200.", "RPBE single point of the perfect supercell, in our DFT code (144 atoms): 29 s on one H200.", "r²SCAN single point of the bicrystal with its guests, in our DFT code (312 atoms): 2,586 s on 32 vCPUs (Intel Xeon).", "PBEsol single point of the bicrystal with its guests, in our DFT code (312 atoms): 470 s on 32 vCPUs (AMD EPYC).", "PBEsol single points of the grains' perfect crystals, in our DFT code (2 atoms): 18 s on one H200.", "RPBE single point of the bicrystal with its guests, in our DFT code (312 atoms): 1,094 s on 32 vCPUs (Intel Xeon).", "RPBE single points of the grains' perfect crystals, in our DFT code (2 atoms): 11 s on one H200.", "r²SCAN single point of the bicrystal, in our DFT code (310 atoms): 71 s on one H200.", "PBEsol single point of the bicrystal, in our DFT code (310 atoms): 29 s on one H200.", "RPBE single point of the bicrystal, in our DFT code (310 atoms): 30 s on one H200.", "r²SCAN transmission in our DFT code (471 atoms): 384 s on one H100.", "PBEsol transmission in our DFT code (471 atoms): 327 s on one H100.", "LAK transmission in our DFT code (471 atoms): 704 s on one H100.", "r²SCAN transmission in our DFT code (470 atoms): 350 s on one H200.", "PBEsol transmission in our DFT code (470 atoms): 267 s on one H200.", "LAK transmission in our DFT code (470 atoms): 378 s on one H200.", "r²SCAN relaxation of the boundary with its guests taken out again, in our DFT code (310 atoms): 765 s on 16 vCPUs (Intel Xeon)."]}